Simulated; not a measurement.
{"formula": "RaPuF6", "space_group": "R-3m", "property": "relaxed structure and formation energy", "method": {"name": "r²SCAN", "program": "dft", "known_error": "On compounds of Pa to Cm in our tests, with or without rVV10, it missed over 50 measured formation enthalpies by 0.07 to 0.08 eV per atom and 147 volumes by 2.2% on average."}, "notes": ["DFT took every step of the relaxation. No distortion of lower symmetry was looked for, except any that an order of spins or orbitals brings, so the crystal may be unstable against one.", "The values with spin–orbit coupling rest on a further run, with no atom moved and the spins started along c. All the others leave it out. With Pa to Cm we haven't tested the coupling's effect on the formation energy against measurement, and it can differ much between functionals and between programs.", "The hull is built from a list of measured and predicted phases of these elements, in the same method. Most of those were relaxed by a learned potential and then loosely by DFT, which in a few left the potential's cell as it was.", "In our tests the cohesive energies of Th to Cm missed by up to 1 eV per atom.", "The density takes Pu's mass number as 244.", "The formation energy is relative to bcc Ra, distorted δ-Pu (not its usual form, antiferromagnetic in r²SCAN, unlike the real metal) and F₂ molecules.", "Our list of phases has no other structure of this formula, so none was compared.", "Nearly all the compounds of Ra from which the hull is built are copies of like elements' compounds, so a missing competing phase is likelier than usual.", "A partly filled 5f shell has several states in r²SCAN, and a calculation can end in one that is up to 0.1 eV per atom above the lowest, with another gap and another ranking of the magnetic orders.", "The moments on plutonium are the spins alone, without the orbital moment, which opposes the spin and is usually as large or larger. The real moments on plutonium, and their order, may be quite different, or they may vanish.", "Radium and plutonium have no stable isotopes, so this crystal is radioactive.", "r²SCAN can choose the wrong magnetic order, or give one to a crystal that really has none."], "caution": "Some of these results are doubtful; see the notes after them.", "values": {"formation_energy_eV_per_atom": -3.908, "energy_above_hull_meV_per_atom": 54, "cohesive_energy_eV_per_atom": 5.15, "band_gap_eV": 1.46, "gap_is_direct": false, "least_direct_gap_eV": 1.51, "density_g_per_cm3": 4.28, "volume_Å3_per_atom": 28.31, "magnetic_order": "ferromagnetic", "kind_of_order_is_decided_in_this_method": false, "net_moment_μB_per_formula_unit": 4.0, "formation_energy_with_spin_orbit_eV_per_atom": -3.929, "band_gap_with_spin_orbit_eV": 1.52, "dimensions_of_bonding": 3, "is_polar": false, "nearest_neighbours_Å": {"Pu–F": 2.16, "Ra–F": 2.68}, "neighbours": {"Ra": "6 F at 2.68 Å [RaF₆ octahedron]", "Pu": "6 F at 2.16 Å [PuF₆ octahedron]", "F": "1 Pu at 2.16 Å and 1 Ra at 2.68 Å"}, "lowest_mixture_of_other_formulas": [{"formula": "PuF4", "space_group": "C2/c", "share_of_atoms": 0.625, "formation_energy_eV_per_atom": -3.897, "structure_is_from": "the Materials Project"}, {"formula": "RaF2", "space_group": "Fm-3m", "share_of_atoms": 0.375, "formation_energy_eV_per_atom": -4.072}], "energy_above_that_mixture_meV_per_atom": 54}, "structure": {"cell": {"a": 6.723, "c": 17.355}, "sites": [["Ra", "3a", 0, 0, 0], ["Pu", "3b", 0, 0, 0.5], ["F", "18h", 0.148, 0.852, 0.5752]], "relaxed_in": "r²SCAN", "before_relaxation": {"source": "a guess, made by putting other elements into another crystal's structure, with its cell estimated from like compounds, by learned potentials and a fit to DFT's volumes", "left_out_as_compressed": true, "compared_with": "the relaxed cell, which is over 3% larger"}}, "notes_on_the_results": {"notes": ["The lowest orders that were compared lie within 1 meV per magnetic atom of each other, so in this method the crystal would order only below about 10 K, if at all, unless other pairs of spins couple more strongly.", "Through its 6 F, Ra shares corners with 6 Pu. Through its 6 F, Pu shares corners with 6 Ra.", "The magnetic order is undecided, since the lowest states are too close to rank with confidence.", "The band gap is indirect, from the zone-boundary point k = (0, 0.5, 1) to the zone-boundary point k = (0.5, 0, 0.5). Both edges of the gap belong to the majority spin. The least direct gap within one spin lies at the zone-boundary point k = (0, 0.5, 1). r²SCAN puts the filled 5f levels of plutonium too high and the empty ones too low, so the real gap may be much wider than r²SCAN's, as it was by 1.5 to 2 eV in our tests of three dioxides. Here k is in the reciprocal axes of the conventional cell."]}, "run_times": {"relaxation_and_ground_state": ["r²SCAN single point, 7 runs (spin-polarised): from 28 s (8 atoms, 50 k-points) to 2.2 min (8 atoms, 6×6×6 k-mesh) on 4 vCPUs (Intel Xeon), summing to 7.8 min.", "r²SCAN single point (16 atoms, 108 k-points, spin-polarised): 1.8 min on 16 vCPUs (Intel Xeon).", "r²SCAN relaxation, 2 runs (8 atoms, 50 k-points, spin-polarised): 53 s (2 steps) and 3.1 min (10 steps) on 4 vCPUs (Intel Xeon).", "r²SCAN single point with band energies (8 atoms, 6×6×6 k-mesh, bands at 32 k-points, spin-polarised): 27 s on 16 vCPUs (Intel Xeon).", "r²SCAN single point with band energies, 2 runs (8 atoms, spin-polarised): 35 s (3×3×3 k-mesh, bands at 9 k-points) and 2.0 min (6×6×6 k-mesh, bands at 16 k-points) on 4 vCPUs (Intel Xeon).", "r²SCAN+SOC single point with band energies (8 atoms, 3×3×3 k-mesh, bands at 9 k-points): 2.1 min on 4 vCPUs (Intel Xeon).", "Together these used 1.7 vCPU-hours."]}}